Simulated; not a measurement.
{"formula": "Cs2PaI2Br4", "space_group": "C2/m", "property": "magnetic ordering temperature, exchange couplings and magnons", "method": {"name": "r²SCAN+rVV10 fit to collinear orders' energies, with a classical Monte Carlo", "program": "The DFT code and UppASD 6.0.2", "known_error": "Our tests had too few crystals with such spins to give its error."}, "notes": ["These values belong to the calculated collinear order, which may well not be the real one, and another order would have others.", "The couplings are from the energies of collinear orders, with the relaxed crystal held. 12 runs were made, in cells of up to 36 atoms. The k-meshes have 12 to 18 points.", "The Curie–Weiss temperature is much rougher than an ordering temperature, and can have the wrong sign where couplings compete.", "With the same couplings, quantum spins S would have mean-field and Curie–Weiss temperatures (S + 1)/S times as large as these classical ones.", "The remaining notes are on the crystal's structure and ground state.", "Few compounds of Pa have been made, so a missing competing phase is likelier than usual.", "A partly filled 5f shell has several states in r²SCAN, and a calculation can end in one that is up to 0.1 eV per atom above the lowest, with another gap and another ranking of the magnetic orders.", "r²SCAN puts the filled 5f levels of protactinium too high and the empty ones too low, so the real gap may be much wider than r²SCAN's, as it was by 1.5 to 2 eV in our tests of three dioxides.", "With spin–orbit coupling a gap in r²SCAN+rVV10 is usually too narrow, so it needn't be nearer the real one than the gap without.", "r²SCAN+rVV10 can choose the wrong magnetic order, or give one to a crystal that really has none."], "caution": "Some of these results are doubtful; see the notes after them.", "values": {"curie_temperature_K": null}, "structure": {"cell": {"a": 14.179, "b": 7.893, "c": 6.461, "beta": 89.07}, "sites": [["Cs", "4i", 0.3437, 0, 0.747], ["Pa", "2a", 0, 0, 0], ["I", "4i", 0.1805, 0, 0.2486], ["Br", "8j", 0.0776, 0.2549, 0.7519]], "relaxed_in": "r²SCAN+rVV10", "starting_structure": "a calculated one from the Alexandria database"}, "ground_state": {"method": "r²SCAN+rVV10", "program": "dft", "energy_above_hull_meV_per_atom": 8, "magnetic_order": "ferromagnetic", "kind_of_order_is_decided_in_this_method": false}, "notes_on_the_results": {"notes": ["Because of the f moments of Pa, none of the figures below is given as a value.", "They are fitted to E = −Σ J e·e over pairs of unit vectors, so a positive J favours parallel spins. There are 3 couplings, out to 8.1 Å, which take in those of longer bonds. The fit misses the energies by 0.00 meV per spin, where those energies span 0.29 meV per spin. The spins are Pa 1.0 μB, by the orders' net moments. Spin–orbit coupling is left out, and the functional describes the f moments of Pa badly, so what follows may be far from the truth. One of the orders lies 0.28 meV per spin below the calculated order.", "The chief couplings in meV, each with the first atom's number of such neighbours: Pa–Pa −0.02 (2 at 6.46 Å), −0.04 (2 at 7.89 Å), −0.06 (4 at 8.11 Å).", "All of one atom's couplings add up to: Pa −0.36 meV.", "Cooled in UppASD, the model ends in a spiral with a period of about 9.4 Å, 0.29 meV per spin below this order. In that state the Pa–Pa pairs at 6.46 Å that are parallel in this order have a mean cosine of −1.00, and the Pa–Pa pairs at 8.11 Å that are parallel in this order have a mean cosine of −0.81.", "In a classical Monte Carlo (UppASD) the cooled state orders at 0.43 K, against 0.83 K in mean field. That state isn't the collinear order that was calculated. The Curie–Weiss temperature is −1.4 K for these classical spins.", "The remaining notes are on the crystal's structure and ground state.", "The ground state's moments on protactinium are the spins alone, without the orbital moments that spin–orbit coupling brings. The real moments on protactinium, and their order, may be quite different, or they may vanish.", "The magnetic order is undecided, since the lowest states are too close to rank with confidence.", "The gap depends on the order: in r²SCAN+rVV10 and on the same k-points, another state, with opposed spins and no net moment, has a gap that is 0.07 eV wider."]}, "run_times": {"this_property": ["r²SCAN+rVV10 single point, 12 runs (spin-polarised): from 10 s (18 atoms, 18 k-points) to 39 s (36 atoms, 12 k-points) on 16 vCPUs (Intel Xeon), summing to 4.2 min.", "UppASD, classical Heisenberg Monte Carlo temperature scan with the model's ground state (1 spin and 4 couplings per cell, supercells of some thousands of spins): 29 s on 16 vCPUs (AMD EPYC).", "Together these used 76 vCPU-minutes."]}}